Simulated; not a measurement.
{"material": "amorphous La₀.₈Hf₀.₂O₁.₆ on Si", "family": "amorphous insulators on silicon, germanium and other cubic channels", "design": {"channel": "Si", "host": "La", "guest": "Hf", "share": 0.2, "nitrogen": 0}, "what": "one cell of amorphous La₀.₈Hf₀.₂O₁.₆", "formula": "Hf7La28O56", "method": "Quenched from the melt with the learned potential PET-MAD, which also gave the vibrations, and relaxed with its cell in r²SCAN (our DFT code). The gap with vibrations is from one snapshot, so its difference from the gap at rest is noisy. A gap is at Γ. It passes over one filled level for every 20 anions, and up to as many empty ones that are spread over fewer than ten atoms. The optical permittivity is from r²SCAN in VASP.", "check_against_measurements": {"summary": "This method failed its check, against internal photoemission from one group on 12 channels and photoemission from seven groups on silicon. Between channels, a change in the insulator's conduction edge over the channel's valence edge was 0.68 eV off (root mean square), where 0.5 was allowed and predicting no change gives 0.70. A change of insulator was 0.69 eV off for electrons, against 0.64, and 0.87 for holes, against 0.92. Without silica, both were about twice as far off as predicting no change. Against internal photoemission, the conduction edges of insulators other than silica lay 0.5 eV too low on silicon, on average, and 0.5 eV too high on germanium. Barriers for holes were 0.7 eV too high on average, and Al₂O₃'s and HfO₂'s on silicon 0.9 to 2.3 eV too high. Nine of the alloy channels weren't compared, SiGe among them. The channel's gap, which the barrier for electrons subtracts, is unchecked, as are the density, the permittivity and the bonds.", "properties": {}}, "caveats": ["By our own rule, a cell is partly crystallised if its cations' strongest Bragg peak is over half a perfect crystal's. Glassy ones have 0.15 to 0.4 of it, and some lie between.", "The hybrid's gaps of these glasses can miss those of real films by about 2 eV either way. Silica's is 9.9 eV against a measured 8.9 (Afanas'ev and Stesmans, 2000)."], "quench_ps": 13.8, "partly_crystallised": true, "density_g_cm3": 6.792, "optical_permittivity_zz": 4.202, "gap_ev": {"r2scan": 3.885, "hse06": 4.858, "dielectric_dependent_pbe0": 5.494, "dielectric_dependent_pbe0_with_vibrations": 5.104}, "cations": {"Hf": {"anions_around": 5.571, "median_bond_angstrom": 2.068}, "La": {"anions_around": 6.929, "median_bond_angstrom": 2.498}}, "largest_force_left_ev_angstrom": 0.027, "structure_from_learned_potential": {"lattice_angstrom": [[11.392, 0.0, 0.0], [0.0, 11.392, 0.0], [0.0, 0.0, 11.392]], "sites_fractional": [["O", 0.9205, 0.422, 0.5623], ["La", 0.1164, 0.9594, 0.64], ["O", 0.8228, 0.413, 0.8318], ["O", 0.7369, 0.248, 0.6187], ["La", 0.7405, 0.4879, 0.6087], ["La", 0.8494, 0.2496, 0.4406], ["O", 0.6439, 0.7988, 0.5397], ["O", 0.8168, 0.6654, 0.7092], ["Hf", 0.1045, 0.766, 0.3182], ["O", 0.1944, 0.0706, 0.8245], ["La", 0.0815, 0.5395, 0.6552], ["O", 0.789, 0.7952, 0.9709], ["O", 0.5621, 0.962, 0.7083], ["O", 0.9937, 0.5813, 0.9232], ["O", 0.905, 0.9208, 0.6999], ["La", 0.2876, 0.7342, 0.8296], ["La", 0.5061, 0.3278, 0.3482], ["O", 0.0009, 0.1444, 0.563], ["O", 0.3109, 0.3605, 0.3373], ["O", 0.1021, 0.3396, 0.7169], ["O", 0.5328, 0.7992, 0.9551], ["La", 0.9559, 0.7718, 0.8423], ["La", 0.3022, 0.5573, 0.3938], ["O", 0.0388, 0.1115, 0.1275], ["La", 0.9336, 0.5121, 0.3252], ["O", 0.5102, 0.5296, 0.2203], ["La", 0.3824, 0.0828, 0.7316], ["O", 0.7941, 0.9972, 0.4596], ["O", 0.4209, 0.3855, 0.8964], ["La", 0.1473, 0.6093, 0.0649], ["O", 0.6661, 0.768, 0.2127], ["Hf", 0.8206, 0.7603, 0.1382], ["O", 0.4119, 0.7051, 0.4995], ["O", 0.4835, 0.6851, 0.739], ["Hf", 0.4841, 0.8088, 0.6212], ["O", 0.7899, 0.6249, 0.4361], ["O", 0.1377, 0.8027, 0.964], ["Hf", 0.4603, 0.1381, 0.0954], ["O", 0.1779, 0.1421, 0.3392], ["O", 0.5244, 0.4781, 0.4903], ["La", 0.8475, 0.1414, 0.0711], ["O", 0.4814, 0.1293, 0.2826], ["La", 0.4094, 0.4707, 0.6824], ["O", 0.7693, 0.3382, 0.0567], ["O", 0.2417, 0.543, 0.7941], ["O", 0.3445, 0.2744, 0.6857], ["La", 0.152, 0.2901, 0.1957], ["La", 0.9996, 0.0385, 0.3228], ["O", 0.4995, 0.1298, 0.9169], ["O", 0.019, 0.4569, 0.1394], ["O", 0.0428, 0.8701, 0.4516], ["La", 0.666, 0.9831, 0.2917], ["O", 0.7204, 0.402, 0.317], ["O", 0.3826, 0.9725, 0.1089], ["La", 0.1847, 0.0002, 0.0362], ["O", 0.2745, 0.068, 0.5471], ["La", 0.2243, 0.3089, 0.8757], ["O", 0.5973, 0.5074, 0.9969], ["La", 0.6293, 0.3161, 0.8813], ["O", 0.3315, 0.8785, 0.6858], ["O", 0.1065, 0.7516, 0.7065], ["O", 0.6345, 0.0573, 0.0988], ["O", 0.2911, 0.1852, 0.0617], ["La", 0.1814, 0.2609, 0.5206], ["Hf", 0.4206, 0.4679, 0.0493], ["La", 0.6465, 0.6492, 0.8628], ["O", 0.238, 0.4679, 0.5543], ["La", 0.7432, 0.0428, 0.6472], ["O", 0.0909, 0.6202, 0.4235], ["La", 0.4502, 0.7788, 0.1394], ["Hf", 0.6735, 0.4539, 0.154], ["O", 0.3596, 0.6316, 0.0182], ["O", 0.248, 0.6923, 0.2432], ["La", 0.8526, 0.7897, 0.5369], ["O", 0.8135, 0.1499, 0.2678], ["O", 0.9832, 0.7056, 0.2099], ["O", 0.8026, 0.5689, 0.1245], ["O", 0.8567, 0.9216, 0.1923], ["O", 0.1589, 0.9183, 0.2439], ["La", 0.9274, 0.2561, 0.746], ["O", 0.4874, 0.8692, 0.3271], ["O", 0.019, 0.3273, 0.3569], ["O", 0.0037, 0.2955, 0.9494], ["La", 0.5905, 0.6631, 0.3888], ["La", 0.3279, 0.0046, 0.3515], ["Hf", 0.9129, 0.4387, 0.9888], ["O", 0.5233, 0.317, 0.1237], ["O", 0.6034, 0.4694, 0.7528], ["O", 0.2503, 0.4271, 0.0661], ["O", 0.7729, 0.1253, 0.8599], ["La", 0.6326, 0.9661, 0.9189]]}, "structure_after_r2scan": {"lattice_angstrom": [[11.256, -0.132, -0.13], [-0.132, 11.674, 0.019], [-0.13, 0.019, 11.232]], "sites_fractional": [["O", 0.9343, 0.4094, 0.5635], ["La", 0.1138, 0.9598, 0.6449], ["O", 0.831, 0.3935, 0.8196], ["O", 0.7353, 0.2417, 0.6215], ["La", 0.7571, 0.4758, 0.6232], ["La", 0.8421, 0.2462, 0.4395], ["O", 0.6609, 0.8009, 0.5155], ["O", 0.806, 0.6618, 0.7259], ["Hf", 0.0992, 0.7666, 0.3044], ["O", 0.2083, 0.0622, 0.817], ["La", 0.085, 0.5383, 0.6715], ["O", 0.7744, 0.7869, 0.9806], ["O", 0.572, 0.9357, 0.725], ["O", 0.9997, 0.5679, 0.9018], ["O", 0.8996, 0.9228, 0.7154], ["La", 0.3146, 0.7532, 0.8169], ["La", 0.4924, 0.3305, 0.3533], ["O", 0.0018, 0.1455, 0.5654], ["O", 0.2985, 0.3752, 0.3269], ["O", 0.1142, 0.3336, 0.7278], ["O", 0.4987, 0.8015, 0.9451], ["La", 0.9538, 0.7677, 0.8526], ["La", 0.3035, 0.5662, 0.3913], ["O", 0.0317, 0.0938, 0.1217], ["La", 0.9396, 0.5099, 0.3303], ["O", 0.5061, 0.517, 0.219], ["La", 0.4002, 0.0756, 0.6942], ["O", 0.8044, 0.0127, 0.4636], ["O", 0.4261, 0.382, 0.8898], ["La", 0.1566, 0.6017, 0.0451], ["O", 0.6345, 0.7888, 0.222], ["Hf", 0.7998, 0.7628, 0.1531], ["O", 0.4321, 0.7469, 0.4217], ["O", 0.4823, 0.6901, 0.6978], ["Hf", 0.4925, 0.8293, 0.575], ["O", 0.8089, 0.6113, 0.4597], ["O", 0.1522, 0.8001, 0.9561], ["Hf", 0.4655, 0.1363, 0.0993], ["O", 0.1845, 0.1475, 0.3329], ["O", 0.5021, 0.4922, 0.4845], ["La", 0.8425, 0.1464, 0.071], ["O", 0.4804, 0.1377, 0.2855], ["La", 0.4056, 0.4706, 0.684], ["O", 0.7814, 0.3512, 0.0588], ["O", 0.2532, 0.57, 0.7902], ["O", 0.3609, 0.2685, 0.6668], ["La", 0.1463, 0.2879, 0.1864], ["La", 0.9977, 0.0355, 0.3276], ["O", 0.4924, 0.1291, 0.913], ["O", 0.0155, 0.4644, 0.1322], ["O", 0.0374, 0.8658, 0.4427], ["La", 0.6646, 0.9903, 0.3121], ["O", 0.7055, 0.3906, 0.3295], ["O", 0.392, 0.9684, 0.1274], ["La", 0.1874, 0.9912, 0.0421], ["O", 0.2513, 0.0754, 0.5467], ["La", 0.2465, 0.2702, 0.8726], ["O", 0.6067, 0.5102, 0.9983], ["La", 0.6293, 0.3127, 0.8785], ["O", 0.3289, 0.876, 0.6518], ["O", 0.0714, 0.7494, 0.691], ["O", 0.6344, 0.0619, 0.1054], ["O", 0.2902, 0.1737, 0.066], ["La", 0.1742, 0.2686, 0.5177], ["Hf", 0.4235, 0.463, 0.0463], ["La", 0.63, 0.6561, 0.8482], ["O", 0.2345, 0.4743, 0.5541], ["La", 0.7358, 0.0356, 0.6484], ["O", 0.0933, 0.6262, 0.4124], ["La", 0.434, 0.7705, 0.1413], ["Hf", 0.672, 0.448, 0.159], ["O", 0.3686, 0.6219, 0.0168], ["O", 0.2411, 0.6912, 0.2265], ["La", 0.8673, 0.7827, 0.5511], ["O", 0.8093, 0.144, 0.2676], ["O", 0.9752, 0.7108, 0.1921], ["O", 0.7657, 0.5902, 0.2001], ["O", 0.8452, 0.912, 0.2198], ["O", 0.164, 0.9181, 0.2454], ["La", 0.9366, 0.2385, 0.7432], ["O", 0.5013, 0.9924, 0.4985], ["O", 0.0123, 0.3201, 0.3467], ["O", 0.0129, 0.2827, 0.9559], ["La", 0.6164, 0.6386, 0.3834], ["La", 0.3274, 0.0154, 0.3628], ["Hf", 0.9276, 0.4236, 0.9747], ["O", 0.5277, 0.3133, 0.117], ["O", 0.6057, 0.4708, 0.7532], ["O", 0.2524, 0.4166, 0.0522], ["O", 0.7658, 0.1227, 0.8661], ["La", 0.6225, 0.9614, 0.9281]]}, "run_times": ["r²SCAN and HSE06 on the channel's crystal in our DFT code (8 atoms): 26 s on 16 vCPUs (Intel Xeon).", "melt, quench and vibrations of the glass with PET-MAD, 6 runs (91 atoms): 1,328 to 1,493 s each on 4 vCPUs (AMD EPYC).", "r²SCAN relaxation of the glass in our DFT code, 6 runs (91 atoms): 168 to 348 s each on 16 vCPUs (AMD EPYC, Intel Xeon).", "levels of the glass in our DFT code, once with HSE06 and twice with dielectric-dependent PBE0, 6 runs (91 atoms): 283 to 843 s each on 16 vCPUs (AMD EPYC, Intel Xeon).", "melt and quench of the insulator on the channel with PET-MAD, 10 runs (208 atoms): 910 to 2,336 s each on 16 vCPUs (AMD EPYC).", "r²SCAN relaxation of the stack in our DFT code, 10 runs (208 atoms): 133 to 487 s each on 16 vCPUs (AMD EPYC, Intel Xeon)."]}